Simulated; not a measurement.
{"formula": "PaICl", "space_group": "C2/m", "property": "Bader charges", "method": {"name": "r²SCAN+rVV10, with Bader's analysis of the density", "program": "our DFT code", "known_error": "In our tests on over 100 crystals, our DFT code's and VASP's mean charges of an element differed by 0.01 e in the median, and by about 0.3 e at most, in perchlorates, where our DFT code's match a calculation with all the electrons."}, "notes": ["A Bader charge is not an oxidation state: in a salt it's usually smaller, and in an alloy it also counts how the atoms share the space.", "Our own script averages the atoms' charges, and gives any maximum of the density on a bond between two like atoms of a non-metal or metalloid to those atoms.", "The values leave out spin–orbit coupling.", "The remaining notes are on the crystal's structure and ground state.", "Few compounds of Pa have been made, so a missing competing phase is likelier than usual.", "A partly filled 5f shell has several states in r²SCAN, and a calculation can end in one that is up to 0.1 eV per atom above the lowest, with another gap and another ranking of the magnetic orders.", "r²SCAN puts the filled 5f levels of protactinium too high and the empty ones too low, so the real gap may be much wider than r²SCAN's, as it was by 1.5 to 2 eV in our tests of three dioxides.", "r²SCAN+rVV10 can choose the wrong magnetic order, or give one to a crystal that really has none."], "caution": "The crystal's structure or ground state is in some doubt; see the notes after the results.", "values": {"mean_charges_e": {"Pa": 1.28, "I": -0.55, "Cl": -0.73}, "mean_basin_volumes_Å3": {"Pa": 24.3, "I": 38.1, "Cl": 25.3}}, "structure": {"cell": {"a": 15.776, "b": 3.679, "c": 6.276, "beta": 105.71}, "sites": [["Pa", "4i", 0.2498, 0, 0.2388], ["I", "4i", 0.4016, 0, 0.689], ["Cl", "4i", 0.1235, 0, 0.8279]], "relaxed_in": "r²SCAN+rVV10", "starting_structure": "a calculated one from the Alexandria database"}, "ground_state": {"method": "r²SCAN+rVV10", "program": "our DFT code", "energy_above_hull_meV_per_atom": 72, "magnetic_order": "antiferromagnetic"}, "notes_on_the_results": {"notes": ["The remaining notes are on the crystal's structure and ground state.", "The ground state's moments on protactinium are the spins alone, without the orbital moments that spin–orbit coupling brings. The real moments on protactinium, and their order, may be quite different, or they may vanish.", "Against the structure on which the magnetic orders were first compared, the lowest one's relaxation strains the crystal by up to 1.2%."]}, "run_times": {"this_property": ["Our DFT code, r²SCAN+rVV10 single point with Bader charges (12 atoms, 320 k-points, spin-polarised): 2.2 min on 16 vCPUs (Intel Xeon)."]}}